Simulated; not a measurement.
{"formula": "TlCuNpSe3", "space_group": "Cmcm", "property": "Bader charges", "method": {"name": "r²SCAN+rVV10, with Bader's analysis of the density", "program": "our DFT code", "known_error": "In our tests on over 100 crystals, our DFT code's and VASP's mean charges of an element differed by 0.01 e in the median, and by about 0.3 e at most, in perchlorates, where our DFT code's match a calculation with all the electrons."}, "notes": ["A Bader charge is not an oxidation state: in a salt it's usually smaller, and in an alloy it also counts how the atoms share the space.", "Our own script averages the atoms' charges, and gives any maximum of the density on a bond between two like atoms of a non-metal or metalloid to those atoms.", "The values leave out spin–orbit coupling.", "The remaining notes are on the crystal's structure and ground state.", "A partly filled 5f shell has several states in r²SCAN, and a calculation can end in one that is up to 0.1 eV per atom above the lowest, with another gap and another ranking of the magnetic orders.", "The ground state's moments on neptunium are the spins alone, without the orbital moments that spin–orbit coupling brings. The real moments on neptunium, and their order, may be quite different, or they may vanish.", "r²SCAN puts the filled 5f levels of neptunium too high and the empty ones too low, so the real gap may be much wider than r²SCAN's.", "r²SCAN+rVV10 can choose the wrong magnetic order, or give one to a crystal that really has none."], "caution": "The crystal's structure or ground state is in some doubt; see the notes after the results.", "structure": {"cell": {"a": 4.074, "b": 14.24, "c": 10.623}, "sites": [["Tl", "4c", 0, 0.2522, 0.25], ["Cu", "4c", 0, 0.5357, 0.25], ["Np", "4a", 0, 0, 0], ["Se", "4c", 0, 0.9354, 0.25], ["Se", "8f", 0, 0.3693, 0.5611]], "relaxed_in": "r²SCAN+rVV10", "starting_structure": "a calculated one from the Alexandria database"}, "values": {"mean_charges_e": {"Tl": 0.62, "Cu": 0.33, "Np": 1.85, "Se": -0.93}, "mean_basin_volumes_Å3": {"Tl": 29.4, "Cu": 14.1, "Np": 19.8, "Se": 30.2}}, "ground_state": {"method": "r²SCAN+rVV10", "program": "our DFT code", "energy_above_hull_meV_per_atom": 0, "magnetic_order": "antiferromagnetic"}, "notes_on_the_results": {"notes": ["The remaining notes are on the crystal's structure and ground state.", "The ground state's band edges weren't searched for again with spin–orbit coupling, so its gap with that may be too wide."]}, "run_times": {"this_property": ["Our DFT code, r²SCAN+rVV10 single point with Bader charges (24 atoms, 72 k-points, spin-polarised): 4.7 min on 16 vCPUs (Intel Xeon)."]}}